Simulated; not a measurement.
{"formula": "Li3Ga(BO3)2", "space_group": "P-1", "property": "refractive index and optical absorption", "method": {"name": "r²SCAN by independent particles, moved to HSE06's gap, without excitons, local fields, phonons or spin–orbit coupling", "program": "dft", "known_error": "In our tests on 54 crystals with direct gaps over 1.2 eV, it missed the refractive index measured below the gap by 3% on average, while Abbe numbers were about a quarter too high, and absorption near the edge was often only half the measured."}, "notes": ["The onsets share the error of HSE06's gap. In our tests on 19 crystals other than halides to which it gave over 6 eV, HSE06 missed the measured gap, mostly an edge of absorption, by 0.65 eV on average, and was usually too narrow.", "The remaining notes are on the crystal's structure and ground state.", "The gap in r²SCAN is typically 20 to 30% too narrow, by our tests."], "caution": "The crystal's structure or ground state is in some doubt; see the notes after the results.", "values": {"refractive_index_at_long_wavelengths": 1.61, "electronic_permittivity": 2.6, "refractive_index_at_589_nm": 1.62, "refractive_index_at_589_nm_by_polarisation": {"at 38° from c": 1.58, "at 15° from a": 1.64, "at 52° from c": 1.65}, "birefringence_at_long_wavelengths": 0.076, "birefringence_at_589_nm": 0.079, "abbe_number": 68, "onset_of_direct_absorption_at_1_per_μm_eV": 6.63, "onset_above_band_gap_eV": 0.44, "onset_of_direct_absorption_at_10_per_μm_eV": 7.66, "direct_absorption_at_589_nm_per_μm": 0, "efficiency_of_an_ideal_solar_cell_0.5_μm_thick_by_direct_absorption_percent": 0.0}, "structure": {"cell": {"a": 4.924, "b": 6.202, "c": 7.895, "alpha": 74.67, "beta": 90.84, "gamma": 90.46}, "sites": [["Li", "2i", 0.1761, 0.5335, 0.26], ["Li", "2i", 0.1659, 0.2425, 0.6085], ["Li", "2i", 0.3223, 0.4021, 0.9259], ["Ga", "2i", 0.3541, 0.0512, 0.2688], ["B", "2i", 0.1613, 0.8248, 0.9105], ["B", "2i", 0.3408, 0.6742, 0.5703], ["O", "2i", 0.1217, 0.1737, 0.0902], ["O", "2i", 0.2063, 0.5111, 0.6832], ["O", "2i", 0.2236, 0.7833, 0.4078], ["O", "2i", 0.2995, 0.6684, 0.0305], ["O", "2i", 0.2895, 0.9857, 0.778], ["O", "2i", 0.3894, 0.2661, 0.3985]], "relaxed_in": "r²SCAN", "starting_structure": "a calculated one from the Materials Project"}, "ground_state": {"method": "r²SCAN", "program": "dft", "energy_above_hull_meV_per_atom": 14, "magnetic_order": "none"}, "notes_on_the_results": {"notes": ["Every transition is moved up by 1.23 eV, which makes the least direct gap 6.36 eV, as in HSE06. The band gap in HSE06 is 6.20 eV, and without phonons nothing is absorbed between the two.", "The transition across r²SCAN's least direct gap, at Γ, is forbidden or nearly so: its Kane energy 2|p|²/m is under 0.01 eV. The first transition at that point whose mean Kane energy is 1 eV or more lies 0.97 eV higher.", "Some polarisation reaches 1 per μm at 6.48 eV, and at 7.15 eV all of them do, a spread of 0.68 eV. The first polarisation lies at 29° from a and the last at 35° from b, 83° apart.", "Up to 13 eV, the mean ε₂, smoothed, has a peak of 3.6 at 10.6 eV.", "The remaining notes are on the crystal's structure and ground state.", "The crystal's relaxation moved far from the starting structure."]}, "run_times": {"this_property": ["HSE06 single point with band energies (24 atoms, 24 k-points, bands at 4 k-points): 17 s on 16 vCPUs (AMD EPYC).", "r²SCAN single point with independent-particle optics, 2 runs (24 atoms, 72 k-points): 12 s (1 k-point for the optics, 40 empty bands) and 2.3 min (58 empty bands) on 16 vCPUs (AMD EPYC).", "Together these used 45 vCPU-minutes."]}}